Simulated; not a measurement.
{"formula": "Fr2RbNbTe4", "space_group": "I-42m", "property": "spin–orbit splittings at the band edges", "method": {"name": "r²SCAN with spin–orbit coupling", "program": "dft", "known_error": "In our tests on 11 semiconductors with no atom heavier than tellurium, r²SCAN's split-off energies were typically 5% under the measured ones (in Carrier and Wei, arXiv:cond-mat/0403409), while its gaps are usually too narrow, and its spin splittings have had only one test against measurement (Sakano et al., arXiv:1205.3005)."}, "notes": ["The bands, and so the gap, were made self-consistent with spin–orbit coupling, with no atom moved.", "Coordinates of k are in the reciprocal axes of the conventional cell.", "The remaining notes are on the crystal's structure and ground state.", "Nearly all the compounds of Fr from which the hull is built are copies of like elements' compounds, so a missing competing phase is likelier than usual.", "The gap in r²SCAN+rVV10 is typically 20 to 30% too narrow, by our tests.", "With spin–orbit coupling a gap in r²SCAN+rVV10 is usually too narrow, so it needn't be nearer the real one than the gap without."], "structure": {"cell": {"a": 9.26, "c": 8.705}, "sites": [["Fr", "4c", 0, 0.5, 0], ["Rb", "2a", 0, 0, 0], ["Nb", "2b", 0, 0, 0.5], ["Te", "8i", 0.1638, 0.1638, 0.3253]], "relaxed_in": "r²SCAN+rVV10", "starting_structure": "a guess, made by putting other elements into another crystal's structure, with its cell estimated from like compounds, by learned potentials and a fit to DFT's volumes"}, "values": {"r²SCAN_gap_without_the_coupling_eV": 1.47, "r²SCAN_gap_with_the_coupling_eV": 1.33, "valence_top_at": "zone-boundary point k = (1, 0, 0)", "conduction_bottom_at": "zone-boundary point k = (1, 0, 0)", "valence_split_off_energy_eV": 0.38, "valence_spin_splitting_meV": 1, "valence_spin_splitting_coefficient_α_eV_Å": 0.06, "conduction_spin_splitting_meV": 0, "conduction_spin_splitting_coefficient_α_eV_Å": "under 0.05"}, "ground_state": {"method": "r²SCAN+rVV10", "program": "dft", "energy_above_hull_meV_per_atom": 13, "magnetic_order": "none"}, "notes_on_the_results": {"notes": ["Without the coupling, the valence edge at the zone-boundary point k = (1, 0, 0) has three levels within 92 meV. With it, the second pair of levels there lies 51 meV lower than the first, and the third 415 meV lower. That fits one threefold level which the crystal field has split, with a split-off energy of 381 meV, though the levels' orbitals weren't examined.", "Without the coupling, the conduction edge isn't a threefold level that lies clear of the other bands, so it gets no split-off energy.", "Spins at the valence edge: the band's two branches lie 1.2 meV apart. The edge lies 0.010 Å⁻¹ from the zone-boundary point k = (1, 0, 0), where time reversal makes them meet, and under 1 meV higher than the band there. Near that point they part by 2αk, with a linear coefficient α of 0.06 eV Å across [0 0 1] and next to nothing along it. The two branches carry next to no spin. What they have is about 2% of a full spin, and its share on one axis, 50%, doesn't count.", "Spins at the conduction edge: the band's two branches lie within 1 meV of each other. Near the zone-boundary point k = (1, 0, 0) they have no splitting that is linear in k, or one with a coefficient under 0.05 eV Å. The fit gives about 0.049, which is too small to be resolved here."]}, "run_times": {"this_property": ["r²SCAN single point, 2 runs (8 atoms): 14 s (3×3×3 k-mesh) and 26 s (5×5×5 k-mesh) on 4 vCPUs (Intel Xeon).", "r²SCAN single point with band energies, 2 runs (8 atoms, 3×3×3 k-mesh): 16 s (bands at 3 k-points) and 47 s (bands at 38 k-points) on 4 vCPUs (Intel Xeon).", "r²SCAN+SOC single point with band energies (8 atoms, 3×3×3 k-mesh, with a search for the band edges over many further k-points): 3.5 min on 16 vCPUs (Intel Xeon).", "Together these used 62 vCPU-minutes."]}}